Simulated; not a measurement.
{"formula": "BaPtSi2", "space_group": "Pmmn", "property": "orbital make-up of the electronic states", "method": {"name": "r²SCAN, with Löwdin's projections of the states", "program": "our DFT code", "known_error": "In our tests on 61 crystals, our DFT code and VASP agreed within 0.05 eV on a centre and 1 point on a share nine times in ten, but another choice of orbitals often changes a share by 10 to 60% of itself, and typically moves a centre by 0.1 eV, or by 0.3 for an early metal's d and 0.7 for a metal's p."}, "notes": ["Our DFT code projects the states on free atoms' orbitals, made orthogonal by Löwdin's method, and our own script averages over energy, so counts and shares are approximate.", "A shell's centre is the mean energy of the middle 80% of its filled states, over all its element's atoms, and its marks are the means around their 10% and 90% points. Its count includes its share of the bonds, so a formally empty shell has one too.", "Energies are from the Fermi level, and states are counted down to −12 eV, or −17 for Ba 5p and Si 3p. A shell may have gaps between its marks, so its centre is a mean and needn't be a level. Weight in a distant band can pull a mark far out, and the centre too.", "Densities of states are of both spins, and are converged to about 5%, except beside narrow peaks and in dips. Those at the Fermi level are averaged over about 0.1 eV, so beside a steep edge they take in its tail.", "The rest of the states lies in shells that aren't named, such as most elements' outer s, or in no orbital, as between the atoms. Most metals' empty p shells aren't projected on, so their neighbours' counts and shares take in part of that weight.", "The empty d shell of Ba is projected on for the shares, and not for the counts.", "The d shell of Ba is wide enough to take in part of the neighbours' states, so its weight at the Fermi level can be too high.", "These states are calculated without spin–orbit coupling, which would split Ba 5p and Pt 5d."], "structure": {"origin_choice": 2, "cell": {"a": 4.124, "b": 6.756, "c": 6.476}, "sites": [["Ba", "2a", 0.25, 0.25, 0.1151], ["Pt", "2b", 0.25, 0.75, 0.4166], ["Si", "4e", 0.25, 0.0499, 0.6333]], "relaxed_in": "r²SCAN", "starting_structure": "a calculated one from the Alexandria database"}, "values": {"filled_shells": {"Ba 5p": {"electrons_per_atom": 6.0, "centre_eV": -13.6, "lower_mark_eV": -13.9, "upper_mark_eV": -12.6}, "Pt 5d": {"electrons_per_atom": 9.0, "centre_eV": -4.45, "lower_mark_eV": -6.8, "upper_mark_eV": -2.2}, "Si 3p": {"electrons_per_atom": 3.1, "centre_eV": -3.53, "lower_mark_eV": -8.7, "upper_mark_eV": -0.6}}, "states_at_the_fermi_level_per_eV_per_atom": 0.36, "mean_states_per_eV_per_atom_in_ranges_from_the_fermi_level": {"−1.5 to 0 eV": 0.44, "−0.3 to 0 eV": 0.43, "0 to 0.3 eV": 0.27, "0 to 1.5 eV": 0.27}, "shares_at_the_fermi_level_percent": {"Si 3p": 44, "Ba 5d": 27, "Pt 5d": 15, "the rest": 14}, "states_at_the_fermi_level_per_eV_per_atom_of_its_element": {"Ba 5d": 0.39, "Pt 5d": 0.22, "Si 3p": 0.32}}, "ground_state": {"method": "r²SCAN", "program": "our DFT code", "energy_above_hull_meV_per_atom": 22, "magnetic_order": "none"}, "notes_on_the_results": {"notes": ["Within 1.5 eV of the Fermi level the density of states, per eV and atom and averaged over about 0.1 eV, is highest (0.58) at −1.10 eV. Within 1.5 eV of the Fermi level it is lowest (0.22) at +1.15 eV."]}, "run_times": {"this_property": ["Our DFT code, r²SCAN single point with density of states, 2 runs (8 atoms, 324 k-points, 1,600-point k-mesh for the density of states): 20 s each on 16 vCPUs (AMD EPYC).", "Of these, the runs added for the analysis of the shells (methods run: r²SCAN) used 5.3 vCPU-minutes.", "Of these, the runs added for the analysis of the Fermi level (methods run: r²SCAN) used 5.3 vCPU-minutes.", "A calculation may also rest on runs that weren't added for it."]}}